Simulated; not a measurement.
{"formula": "C32H22F2N6NiS4", "space_group": "P-1", "property": "Bader charges", "method": {"name": "r²SCAN+rVV10, with Bader's analysis of the density", "program": "our DFT code", "known_error": "In our tests on over 100 crystals, our DFT code's and VASP's mean charges of an element differed by 0.01 e in the median, and by about 0.3 e at most, in perchlorates, where our DFT code's match a calculation with all the electrons."}, "notes": ["Sites are numbered by element in the order of the structure's list, and are given only where an element's atoms differ by 0.05 e or more.", "A Bader charge is not an oxidation state: in a salt it's usually smaller, and in an alloy it also counts how the atoms share the space.", "Our own script averages the atoms' charges, and gives any maximum of the density on a bond between two like atoms of a non-metal or metalloid to those atoms."], "caution": "The crystal's structure or ground state is in some doubt; see the notes after the results.", "structure": {"cell": {"a": 6.839, "b": 8.848, "c": 13.006, "alpha": 72.15, "beta": 76.33, "gamma": 84.18}, "sites": [["Ni", "1a", 0, 0, 0], ["C", "2i", 0.0133, 0.7332, 0.4405], ["C", "2i", 0.0363, 0.4268, 0.7053], ["C", "2i", 0.1462, 0.6411, 0.2807], ["C", "2i", 0.1697, 0.335, 0.5438], ["C", "2i", 0.1894, 0.4147, 0.6171], ["C", "2i", 0.1723, 0.7211, 0.3532], ["C", "2i", 0.1875, 0.8283, 0.8654], ["C", "2i", 0.2288, 0.2356, 0.2696], ["C", "2i", 0.2655, 0.7364, 0.7933], ["C", "2i", 0.2594, 0.2823, 0.1548], ["C", "2i", 0.2699, 0.0805, 0.3253], ["C", "2i", 0.2857, 0.8057, 0.6787], ["C", "2i", 0.3299, 0.577, 0.8321], ["C", "2i", 0.33, 0.1707, 0.0983], ["C", "2i", 0.3669, 0.0163, 0.1577], ["C", "2i", 0.3652, 0.8048, 0.3308], ["N", "2i", 0.2978, 0.8663, 0.5846], ["N", "2i", 0.3385, 0.9746, 0.2686], ["N", "2i", 0.3863, 0.4459, 0.8622], ["H", "2i", 0.0347, 0.7954, 0.4969], ["H", "2i", 0.0611, 0.4863, 0.7622], ["H", "2i", 0.1753, 0.3192, 0.3164], ["H", "2i", 0.2305, 0.4044, 0.109], ["H", "2i", 0.2695, 0.6316, 0.2127], ["H", "2i", 0.2956, 0.3281, 0.4766], ["H", "2i", 0.255, 0.0358, 0.4141], ["H", "2i", 0.354, 0.2043, 0.0092], ["H", "2i", 0.4079, 0.8034, 0.4067], ["H", "2i", 0.4185, 0.922, 0.12], ["H", "2i", 0.488, 0.755, 0.2795], ["S", "2i", 0.1275, 0.0272, 0.8243], ["S", "2i", 0.1294, 0.7601, 0.0067], ["F", "2i", 0.365, 0.4838, 0.602]], "relaxed_in": "r²SCAN+rVV10", "starting_structure": "a measured one from the Crystallography Open Database"}, "values": {"mean_charges_e": {"Ni": 0.56, "C": 0.21, "N": -1.31, "H": 0.11, "S": -0.08, "F": -0.69}, "charges_of_unlike_sites_e": {"C1": -0.02, "C2": 0.0, "C3": -0.04, "C4": 0.02, "C5": 0.47, "C6": 0.0, "C7": -0.41, "C8": 0.02, "C9": 0.22, "C10": -0.01, "C11": 0.45, "C12": 0.92, "C13": 0.92, "C14": 0.04, "C15": 0.48, "C16": 0.29, "H1": 0.07, "H2": 0.08, "H3": 0.1, "H4": 0.11, "H5": 0.09, "H6": 0.08, "H7": 0.17, "H8": 0.14, "H9": 0.11, "H10": 0.12, "H11": 0.09}, "mean_basin_volumes_Å3": {"Ni": 14.5, "C": 9.9, "N": 19.1, "H": 6.1, "S": 28.0, "F": 15.5}}, "ground_state": {"method": "r²SCAN+rVV10", "program": "our DFT code", "energy_above_hull_meV_per_atom": 310, "magnetic_order": "none"}, "notes_on_the_results": {"notes": ["The remaining notes are on the crystal's structure and ground state.", "Its volume ends 6% smaller than in the measured structure from which it began. The calculation leaves out thermal and zero-point expansion.", "In our tests on crystals of molecules, so narrow a gap in r²SCAN+rVV10 was typically 40 to 50% narrower than HSE06's."]}, "run_times": {"this_property": ["Our DFT code, r²SCAN+rVV10 single point with Bader charges (67 atoms, 72 k-points): 62 s on 16 vCPUs (Intel Xeon)."]}}